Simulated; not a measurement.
{"formula": "C10H12N2O10Zn2", "space_group": "P2_1/c", "property": "Bader charges", "method": {"name": "r²SCAN+rVV10, with Bader's analysis of the density", "program": "our DFT code", "known_error": "In our tests on over 100 crystals, our DFT code's and VASP's mean charges of an element differed by 0.01 e in the median, and by about 0.3 e at most, in perchlorates, where our DFT code's match a calculation with all the electrons."}, "notes": ["Sites are numbered by element in the order of the structure's list, and are given only where an element's atoms differ by 0.05 e or more.", "A Bader charge is not an oxidation state: in a salt it's usually smaller, and in an alloy it also counts how the atoms share the space.", "Our own script averages the atoms' charges, and gives any maximum of the density on a bond between two like atoms of a non-metal or metalloid to those atoms.", "The remaining notes are on the crystal's structure and ground state.", "The gap in r²SCAN+rVV10 is typically 20 to 30% too narrow, by our tests."], "caution": "The crystal's structure or ground state is in some doubt; see the notes after the results.", "structure": {"cell": {"a": 6.764, "b": 13.719, "c": 9.846, "beta": 131.08}, "sites": [["N", "4e", 0.1075, 0.0682, 0.4594], ["H", "4e", 0.0219, 0.5336, 0.6025], ["H", "4e", 0.2202, 0.0859, 0.8986], ["H", "4e", 0.2699, 0.6215, 0.2316], ["H", "4e", 0.4636, 0.4982, 0.1583], ["H", "4e", 0.3355, 0.7071, 0.4845], ["H", "4e", 0.4515, 0.2109, 0.7994], ["Zn", "4e", 0.284, 0.1852, 0.4129], ["C", "4e", 0.0659, 0.1014, 0.9034], ["C", "4e", 0.1489, 0.5668, 0.1281], ["C", "4e", 0.1381, 0.6616, 0.7633], ["C", "4e", 0.1992, 0.1552, 0.0788], ["C", "4e", 0.2565, 0.4988, 0.088], ["O", "4e", 0.078, 0.7463, 0.7774], ["O", "4e", 0.2001, 0.1159, 0.1946], ["O", "4e", 0.3101, 0.2357, 0.1032], ["O", "4e", 0.3575, 0.6225, 0.8819], ["O", "4e", 0.4819, 0.1921, 0.9084]], "relaxed_in": "r²SCAN+rVV10", "starting_structure": "a measured one from the Crystallography Open Database"}, "values": {"mean_charges_e": {"N": -1.3, "H": 0.29, "Zn": 1.42, "C": 0.89, "O": -1.27}, "charges_of_unlike_sites_e": {"H1": 0.1, "H2": 0.11, "H3": 0.12, "H4": 0.17, "H5": 0.63, "H6": 0.64, "C1": -0.06, "C2": 0.54, "C3": 1.72, "C4": 1.71, "C5": 0.55}, "mean_basin_volumes_Å3": {"N": 13.9, "H": 4.2, "Zn": 9.0, "C": 8.0, "O": 15.8}}, "ground_state": {"method": "r²SCAN+rVV10", "program": "our DFT code", "energy_above_hull_meV_per_atom": 145, "magnetic_order": "none"}, "notes_on_the_results": {"notes": ["The basins leave out 3% of the cell, where the density is under 0.001 electrons per bohr³.", "The remaining notes are on the crystal's structure and ground state.", "Its volume ends 6% smaller than in the measured structure from which it began."]}, "run_times": {"this_property": ["Our DFT code, r²SCAN+rVV10 single point with Bader charges (72 atoms, 60 k-points): 42 s on 16 vCPUs (AMD EPYC)."]}}